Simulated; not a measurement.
{"formula": "Lu3AlO6", "space_group": "Cmc2_1", "property": "doping limits", "method": {"name": "r²SCAN supercells of the charged native defects, at one k-point, corrected for their size, and set against HSE06's band edges", "program": "VASP 6.6.1, with our DFT code for the band edges and the permittivity, and pydefect 0.10.1 for the correction", "known_error": "Where two crystals' limits differed by 0.75 eV or more, the one with the lower value had reached the higher measured carrier density in 26 of 26 p-type pairs, mostly against three oxides, and 36 of 47 n-type ones, and in wide gaps the limits can be too hopeful by 0.7 eV or more."}, "notes": ["The limits are from vacancies of Lu, Al and O; interstitial Lu, Al and O; the antisites O on Lu, O on Al, Lu on O and Al on O. Of the sites of O, only three were calculated. Net charges are in brackets, with any spin. With its electrons paired, each is taken at its usual charges, or, if it has none, at growing charges of both signs, up to one that is too great for it, and beyond 4 only as far as its ions' full charges lead. Unpaired electrons are tried where one of those states has a level for them. A listed state needn't be the defect's stable one anywhere in the gap, and at a high charge may include carriers that the host traps beside it. The supercell has 80 atoms, and its images lie 10.1 Å apart. There, at one mean-value k-point, away from Γ, VASP relaxed 118 defect structures with PBEsol, and then, with r²SCAN, each defect's best at each charge that it held. A relaxation stops, often at its first step in the second functional, once it is predicted to gain under 4 meV more in the first or 8 meV in the second, and that gain is counted. One that runs out of steps may have up to 50 meV left. The size correction (after Kumagai and Oba) uses a static permittivity of 12.8 to 13.6 by axis.", "A limit is the Fermi level at which the first of these native defects costs nothing, and says nothing of whether a dopant dissolves or is shallow.", "The remaining notes are on the crystal's structure and ground state.", "The gap in r²SCAN is typically 20 to 30% too narrow, by our tests."], "caution": "Some of these results are doubtful; see the notes after them.", "structure": {"cell": {"a": 8.642, "b": 10.806, "c": 5.269}, "sites": [["Lu", "4a", 0, 0.1023, 0], ["Lu", "8b", 0.192, 0.3947, 0.0486], ["Al", "4a", 0, 0.3049, 0.5818], ["O", "4a", 0, 0.2852, 0.2499], ["O", "4a", 0, 0.4572, 0.7091], ["O", "8b", 0.1553, 0.2367, 0.7508], ["O", "8b", 0.1609, 0.0178, 0.2749]], "relaxed_in": "r²SCAN", "starting_structure": "a calculated one from the Materials Project"}, "values": {"host_band_gap_eV": 5.79, "p_type_limit_above_valence_band_eV": null, "n_type_limit_below_conduction_band_eV": 0.34, "growth_for_these_limits": "the best for each doping"}, "ground_state": {"method": "r²SCAN", "program": "our DFT code", "energy_above_hull_meV_per_atom": 30, "magnetic_order": "none"}, "notes_on_the_results": {"notes": ["Aligned by the mean electrostatic potential, HSE06's valence-band top lies 0.89 eV below r²SCAN's, and its conduction-band bottom 0.22 eV above r²SCAN's, whose gap is 4.67 eV with the supercell's settings. The chemical potentials are bounded by the crystal's competing phases, calculated in our DFT code with r²SCAN at 0 K, and by O₂ at 1000 K and 1 bar, with free energies from CODATA and the NIST-JANAF tables. Any lower form of its own formula is ignored. These energies put the crystal 30 meV per atom above its competing phases of other formulas, which is within the functional's error, so it is taken as level with them, which narrows the chemical potentials' range or fixes them.", "p-type limit: not settled, since the atoms didn't settle around one form of Al on O (5+), which might pin first. The structures that did settle put it at 0.80 eV or more, counted from the valence-band top into the gap. With the Fermi level at that value, the O vacancy (2+) costs nothing. This is with chemical potentials, counted from the elements at 0 K, of −8.00 eV for Lu, −6.79 eV for Al and −1.10 eV for O, in equilibrium with O₂ gas at 1000 K and 1 bar, solid Lu₂O₃ from the Materials Project and solid Lu₃Al₅O₁₂ from the Materials Project.", "In that growth, with the Fermi level at the valence-band top, the formation energies, in the order in which the donors would pin it, are −1.60 eV for the O vacancy (2+), −0.66 eV for Al on O (5+), −0.25 eV for Lu on O (6+, spin 1/2), −0.18 eV for Lu on O (5+), 0.41 eV for interstitial Al (3+), 2.05 eV for Al on O (4+, spin 1/2), 1.79 eV for interstitial Lu (3+), 3.78 eV for Lu on O (4+, spin 1/2), 4.75 eV for Al on O (3+), 1.71 eV for the O vacancy (+, spin 1/2), 6.75 eV for Lu on O (3+), 4.62 eV for interstitial Al (2+, spin 1/2), 5.99 eV for interstitial Lu (2+, spin 1/2), 8.49 eV for Al on O (2+, spin 1/2), 4.64 eV for O on Al (+, spin 1), 10.79 eV for Lu on O (2+, spin 1/2), 6.31 eV for O on Lu (+, spin 1), 12.57 eV for Al on O (+) and 15.36 eV for Lu on O (+). Around the O vacancy (2+), its 4 nearest Lu (at first 2.14 to 2.24 Å away) move about 0.2 Å outwards.", "n-type limit: 0.34 eV, counted from the conduction-band bottom into the gap. With the Fermi level there, the Al vacancy (3−) costs nothing. This is with chemical potentials, counted from the elements at 0 K, of −1.36 eV for Lu, −0.15 eV for Al and −5.53 eV for O, in equilibrium with solid Lu₂O₃ from the Materials Project, solid Lu₃Al₅O₁₂ from the Materials Project and solid LuAl₃ from the Materials Project.", "In that growth, with the Fermi level at the conduction-band bottom, the formation energies, in the order in which the acceptors would pin it, are −1.01 eV for the Al vacancy (3−), −0.46 eV for the Lu vacancy (3−), −0.15 eV for O on Al (5−), 0.41 eV for interstitial O (2−), 1.91 eV for O on Lu (5−), 2.79 eV for O on Al (4−, spin 1/2), 4.56 eV for O on Lu (4−, spin 1/2), 2.93 eV for the Al vacancy (2−, spin 1/2), 4.44 eV for Al on O (3−), 3.35 eV for the Lu vacancy (2−, spin 1/2), 5.34 eV for O on Al (3−), 8.21 eV for Lu on O (4−, spin 1/2), 6.83 eV for O on Lu (3−), 4.73 eV for Al on O (2−, spin 1/2), 7.82 eV for Lu on O (3−), 7.86 eV for Lu on O (2−, spin 1/2), 3.97 eV for interstitial O (−, spin 1/2), 9.05 eV for O on Al (2−, spin 1/2), 9.55 eV for O on Lu (2−, spin 1/2), 5.56 eV for Al on O (−), 8.54 eV for Lu on O (−), 12.34 eV for O on Al (−) and 12.81 eV for O on Lu (−). Where a defect costs more at a greater charge, by these energies it never takes that charge with the Fermi level in the gap. Around the Al vacancy (3−), its 4 nearest O (at first 1.77 Å away) move about 0.35 Å outwards.", "HSE06 often falls short in a gap this wide. DD-RSH-CAM, a hybrid whose exact exchange follows the crystal's screening in r²SCAN, puts the band edges 7.2 eV apart, by our DFT code and without spin–orbit coupling. In oxides that is often 0.5 eV or more too wide. With its edges in place of HSE06's, the same defects would give an n-type limit of 0.72 eV. In our tests on four oxides and nitrides, published n-type limits lay within about 0.2 eV of DD-RSH-CAM's, and three p-type ones between the two hybrids'.", "O on Lu (3+), O on Lu (2+), O on Al (3+) and O on Al (2+) are left out, since each doesn't hold that charge here, and takes electrons from the valence band or from distant atoms. Whether a defect holds a charge was tested only in PBEsol or r²SCAN, so a state that is left out might be held with the Fermi level between r²SCAN's band edge and HSE06's. One of the runs for O on Al (5−) gave no usable energy, so a cheaper form may have been missed. A hole or an electron in a wide orbital that is made of a band's own states is taken to move with that band's edge from r²SCAN to HSE06. The formation energies above include that change, which is 0.89 eV for O on Lu (+, spin 1)."]}, "run_times": {"this_property": ["Our DFT code, r²SCAN single point (20 atoms, 48 k-points): 12 s on 4 vCPUs (AMD EPYC).", "Our DFT code, HSE06 single point with band energies (20 atoms, 36 k-points, bands at 1 k-point): 77 s on 16 vCPUs (AMD EPYC).", "Our DFT code, r²SCAN single point with band energies (20 atoms, 90 k-points, bands at 4 k-points): 28 s on 4 vCPUs (AMD EPYC).", "Our DFT code, r²SCAN DFPT Γ-point phonons, permittivity and Born charges with their ground state (20 atoms, 48 k-points, further k-points of its own for the field's response): 64 s on 16 vCPUs (AMD EPYC).", "pydefect, finite-size charge corrections, 161 runs: 2 to 4 s each on 4 vCPUs (AMD EPYC), summing to 7.5 min.", "Our DFT code, r²SCAN DFPT permittivity and Born charges with their ground state (20 atoms, 48 k-points, further k-points of its own for the field's response): 24 s on 16 vCPUs (AMD EPYC).", "Our DFT code, RPA@r²SCAN dielectric matrix at one q-point with its ground state (20 atoms, 2 k-points, 1,026 empty bands, 150 eV screening cutoff): 15 s on 16 vCPUs (AMD EPYC).", "Our DFT code, DD-RSH-CAM single point (20 atoms, 36 k-points): 99 s on 16 vCPUs (Intel Xeon).", "Our DFT code, DD-RSH-CAM's screened stand-in single point with band energies (20 atoms, 36 k-points, bands at 1 k-point): 88 s on 16 vCPUs (AMD EPYC).", "Its runs, timed or not, include those on the perfect crystal, and any on an element, but not those behind its hull of competing phases."]}}